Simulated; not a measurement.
{"formula": "C6H9N3O2", "space_group": "P2_12_12_1", "property": "Bader charges", "method": {"name": "r²SCAN+rVV10, with Bader's analysis of the density", "program": "our DFT code", "known_error": "In our tests on over 100 crystals, our DFT code's and VASP's mean charges of an element differed by 0.01 e in the median, and by about 0.3 e at most, in perchlorates, where our DFT code's match a calculation with all the electrons."}, "notes": ["Sites are numbered by element in the order of the structure's list, and are given only where an element's atoms differ by 0.05 e or more.", "A Bader charge is not an oxidation state: in a salt it's usually smaller, and in an alloy it also counts how the atoms share the space.", "Our own script averages the atoms' charges, and gives any maximum of the density on a bond between two like atoms of a non-metal or metalloid to those atoms.", "The remaining notes are on the crystal's structure and ground state.", "In a crystal of molecules, the gap in r²SCAN+rVV10 was typically 35 to 45% narrower than by G₀W₀ in our tests."], "values": {"mean_charges_e": {"C": 0.66, "H": 0.27, "O": -1.29, "N": -1.28}, "charges_of_unlike_sites_e": {"C1": 1.08, "C2": 1.77, "C3": 0.31, "C4": 0.41, "C5": 0.36, "C6": 0.03, "H1": 0.49, "H2": 0.06, "H3": 0.06, "H4": 0.12, "H5": 0.52, "H6": 0.52, "H7": 0.54, "H8": 0.05, "H9": 0.11, "N1": -1.29, "N2": -1.18, "N3": -1.38}, "mean_basin_volumes_Å3": {"C": 7.9, "H": 4.5, "O": 17.2, "N": 14.4}}, "structure": {"cell": {"a": 5.092, "b": 7.037, "c": 18.718}, "sites": [["C", "4a", 0.0689, 0.0773, 0.4826], ["C", "4a", 0.0694, 0.4582, 0.2451], ["C", "4a", 0.1691, 0.4053, 0.3198], ["C", "4a", 0.1957, 0.4615, 0.9388], ["C", "4a", 0.2003, 0.5797, 0.5046], ["C", "4a", 0.2027, 0.584, 0.366], ["H", "4a", 0.0157, 0.1946, 0.6363], ["H", "4a", 0.0118, 0.6535, 0.3701], ["H", "4a", 0.028, 0.3095, 0.345], ["H", "4a", 0.0249, 0.6551, 0.52], ["H", "4a", 0.0507, 0.1306, 0.721], ["H", "4a", 0.112, 0.8351, 0.7977], ["H", "4a", 0.1512, 0.4889, 0.109], ["H", "4a", 0.1642, 0.3174, 0.8386], ["H", "4a", 0.2317, 0.1485, 0.4572], ["O", "4a", 0.1737, 0.9844, 0.2611], ["O", "4a", 0.2385, 0.4772, 0.197], ["N", "4a", 0.037, 0.0601, 0.5524], ["N", "4a", 0.0771, 0.6975, 0.8142], ["N", "4a", 0.1284, 0.494, 0.0538]], "relaxed_in": "r²SCAN+rVV10", "starting_structure": "a measured one from the Crystallography Open Database"}, "ground_state": {"method": "r²SCAN+rVV10", "program": "our DFT code", "energy_above_hull_meV_per_atom": 140, "magnetic_order": "none"}, "run_times": {"this_property": ["Our DFT code, r²SCAN+rVV10 single point with Bader charges (80 atoms, 72 k-points): 81 s on 16 vCPUs (Intel Xeon)."]}}